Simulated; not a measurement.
{"formula": "Sn0.636Si0.364Se2", "space_group": "P-3m1", "property": "random alloy", "of": {"alloy": "Sn1-xSixSe2", "x": 0.364}, "method": {"name": "r²SCAN+rVV10 on a special quasirandom cell of 99 atoms, at 0 K and without the entropy of mixing; the gap is HSE06's without spin–orbit coupling, self-consistent on one k-point, plus what a dense mesh adds in the end members, and with degenerate band edges averaged", "program": "The DFT code, and icet 4.0 for the arrangement", "known_error": "In our tests on 150 semiconductors to which it gave 1 to 4 eV, HSE06 missed the measured gap by 0.3 eV on average, and was up to about 1 eV too narrow in ionic ones; in 15 alloys, mostly of tetrahedral semiconductors, its bowing was 0.2 eV off on average."}, "notes": ["The distances are means over each shared site's 6 nearest atoms.", "The formation energy is relative to grey Sn, diamond Si and trigonal Se.", "Coordinates of k are in the reciprocal axes of the conventional cell."], "values": {"band_gap_eV": 1.05, "band_gap_with_spin_orbit_eV": 1.03, "gap_type": "indirect", "valence_top_at": "near k = (0.16, 0, 0.07)", "conduction_bottom_at": "near k = (0, 0.47, 0.35)", "bowing_at_this_x_eV": 0.66, "bowing_with_spin_orbit_eV": 0.5, "end_members_gaps_in_this_structure_eV": {"SnSe2": 1.29, "SiSe2": 1.07}, "mixing_energy_meV_per_atom": 28.1, "interaction_parameter_eV_per_shared_site": 0.364, "formation_energy_eV_per_atom": -0.398, "density_g_per_cm3": 5.45, "volume_Å3_per_atom": 24.76, "volume_above_vegards_law_percent": 0.7, "mean_nearest_neighbour_distances_Å": {"Sn–Se": 2.69, "Si–Se": 2.51}}, "structure": {"cell": {"a": 3.704, "c": 6.251}, "sites": [[{"Sn": 0.636, "Si": 0.364}, "1a", 0, 0, 0], ["Se", "2d", "1/3", "2/3", 0.2431]], "relaxed_in": "r²SCAN+rVV10", "starting_structure": "one between the relaxed SnSe2 and SiSe2, both begun in the structure of SnSe2, which is a measured one from the Crystallography Open Database"}, "ground_state": {"method": "r²SCAN+rVV10", "program": "dft", "energy_above_hull_meV_per_atom": 68}, "notes_on_the_results": {"notes": ["The gap with spin–orbit coupling is HSE06's, less the 0.02 eV that the coupling takes from r²SCAN+rVV10's gap in this cell.", "Among measured and predicted phases the hull is of SnSe2 (P-3m1) and SiSe2 (P2_1/c), and lies 40 meV per atom below the end members in this structure, from which the mixing energy is taken.", "The structure is the supercell's average, in SnSe2's symmetry, and the atoms lie up to 0.27 Å from its sites. A learned potential took the relaxation's first steps, and DFT finished it.", "The SiSe₂ on the hull lies 15 meV per atom below a measured form, which is in space group Ibam (COD 2107125)."]}, "run_times": {"this_property": ["r²SCAN+rVV10 single point, 2 runs (3 atoms): 3 s (196 k-points) and 4 s (144 k-points, spin-polarised) on 4 vCPUs.", "r²SCAN+rVV10 relaxation, 2 runs (3 atoms): 6 s (144 k-points, 6 steps) and 9 s (576 k-points, 4 steps) on 4 vCPUs.", "r²SCAN+rVV10 single point with band energies, 3 runs (3 atoms, 320 k-points): from 4 s (bands at 36 k-points) to 5 s (bands at 62 k-points) on 4 vCPUs, summing to 14 s.", "r²SCAN+rVV10+SOC single point with band energies (3 atoms, 196 k-points, bands at 13 k-points): 6 s on 4 vCPUs (Intel Xeon 6975P-C).", "The learned potential PET-MAD, first guess at the structure, which DFT may not use (3 atoms): 12 s on 4 vCPUs (AMD EPYC).", "r²SCAN+rVV10 single point, 4 runs (3 atoms): from 6 s (196 k-points, spin-polarised) to 8 s (264 k-points) on 4 vCPUs (AMD EPYC), summing to 27 s.", "r²SCAN+rVV10 relaxation, 4 runs (3 atoms): from 8 s (196 k-points, 6 steps) to 12 s (375 k-points, 7 steps) on 4 vCPUs (AMD EPYC), summing to 36 s.", "r²SCAN+rVV10 relaxation (99 atoms, 2×2×2 k-mesh, 6 steps): 3.5 min on 16 vCPUs (AMD EPYC).", "r²SCAN+rVV10 single point with band energies, 4 runs (3 atoms): from 5 s (33 k-points, bands at 5 k-points) to 8 s (375 k-points, bands at 239 k-points) on 4 vCPUs (AMD EPYC), summing to 25 s.", "r²SCAN+rVV10 single point with band energies (99 atoms, 1 k-point, bands at 10 k-points): 1.9 min on 16 vCPUs (AMD EPYC).", "The learned potential PET-MAD, relaxations of the shaken end members, with the choice of their supercell (99 atoms): 72 s on 4 vCPUs (AMD EPYC).", "HSE06 single point with band energies, 4 runs (3 atoms, bands at 5 k-points): from 10 s (288 k-points) to 16 s (240 k-points) on 16 vCPUs (AMD EPYC), summing to 51 s.", "icet and the learned potential PET-MAD, search for a special quasirandom structure, and its relaxation to start DFT from (99 atoms): 74 s on 4 vCPUs (AMD EPYC).", "r²SCAN+rVV10+SOC single point with band energies, 2 runs (3 atoms, 33 k-points, bands at 5 k-points): 8 to 9 s each on 4 vCPUs (AMD EPYC).", "r²SCAN+rVV10+SOC single point with band energies (99 atoms, 1 k-point, bands at 2 k-points): 3.8 min on 16 vCPUs (AMD EPYC).", "HSE06 single point with unfolded bands (99 atoms, 1 k-point, bands at 4 k-points): 49 min on 32 vCPUs (AMD EPYC).", "Together these used 29 vCPU-hours.", "Of these, the runs added for a random alloy's supercell (methods run: r²SCAN+rVV10, a learned potential, HSE06, r²SCAN+rVV10+SOC) used 29 vCPU-hours.", "A calculation may also rest on runs that weren't added for it.", "Its runs, timed or not, include those on its pure end members."]}}